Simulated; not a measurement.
{"property": "capture of carriers at a defect's level", "host": "α-quartz SiO₂", "formula": "SiO2", "space_group": "P3_221", "defect": "S on a site of O next to an interstitial Cu", "symbol": "S_O–Cu_i", "level": "(+1/0)", "series": ["Capture at the levels of S_O–Cu_i in α-quartz SiO₂", "Capture at the (+1/0) level of S_O in α-quartz SiO₂, alone and with a neighbouring defect", "Capture at the (+1/0) level of Cu_i in α-quartz SiO₂, alone and with a neighbouring defect"], "method": "Every value is calculated by DFT, and not measured, in our plane-wave PAW DFT code. Each is under its method's name: the screened hybrid HSE06; DD-r²SCAN, which is r²SCAN with a share of 1/ε∞ = 0.417 of unscreened exact exchange; the middle-range hybrid HISS; or plain r²SCAN, whose gap is too narrow. The cell has 144 sites, on r²SCAN's lattice, with one mean-value k-point and smooth cutoffs centred on 510 eV (HSE06 and HISS) and 540 eV (DD-r²SCAN and r²SCAN). Each charge's start came from a search of many sites, shapes and spins in r²SCAN and HSE06, on an earlier build. HSE06 relaxed those starts. To find two states that a downhill path joins, one charge's structure is then given the other charge and relaxed. Each method relaxed both states at those spins, and followed each along the line through the minima, with closed shells kept unpolarised. Lower electronic states were searched for at both minima's structures, and not at the other points. The points take a looser SCF tolerance than the default, which moved a test's energy by under 0.2 meV. Where the carrier leaves its orbital on the defect, the difference of the two curves is extended as a straight line. Levels have Kumagai and Oba's correction (Phys. Rev. B 89, 195205), and count from that method's own band edges. The ions beyond the cell are added, as a second vibration that a point charge displaces, to the relaxation energies, Huang–Rhys factors, light, barriers and cross-sections. Cross-sections follow Alkauskas, Yan and Van de Walle (Phys. Rev. B 90, 075202), on each method's anharmonic curves. All take HSE06's electron–phonon coupling with the bands within 26 meV of the edge, uncorrected for the cell's charge, and a point charge's Sommerfeld factor at HSE06's harmonic mean mass. That analysis is by our own code. There is no spin–orbit coupling, dispersion term, vibrational entropy or narrowing of the gap by vibrations.", "lab_check": {"result": "This kind missed most of the marks that were set before it was compared with measurements. Only its levels passed. The figures are HSE06's, mostly for Si, Ge and GaN, and no gate oxide or silicon nitride was checked.", "levels": "Passed in HSE06 and DD-r²SCAN, and missed in the other two. 55 of 57 were found, and missed by 0.13 eV on average (10% of the gap), and by up to 0.67. DD-r²SCAN's missed by 0.13, HISS's by 0.18 and r²SCAN's by 0.28. Differences within a host missed by 0.14 eV, which is 90% of their mean size, though those over 0.2 eV had the right sign in 93% of pairs. The only three in oxides (Ga₂O₃ and ZnO) were all about 0.4 eV too shallow (34 to 71% of their depth). HSE06's gaps of GaN and AlN are 8% too narrow, and the other hybrids' 5 to 16% too wide. Oxides' gaps may be further off.", "relaxation_energies": "Missed. 20 were too large by 0.17 eV on average (53% of the measured mean), as an offset and not a factor, and the other hybrids' were larger still. In GaN about 0.07 eV of that comes from how the measured ones are defined. Changes within a host were good to 28%, and those over 0.1 eV had the right sign in 96% of pairs. Ten phonon energies were 37% too low, largely as they leave out the ions beyond the cell.", "light": "Missed. All 16 energies were too low, by 0.45 eV on average (17%; DD-r²SCAN's missed by 12% and HISS's by 11%) and by up to 1.3 in ZnO, though changes over 0.2 eV within a host all had the right sign. Ten widths in GaN were within 11% on average, but their order was unreliable.", "cross_sections": "Missed badly. 30 of 44 got a value. The 16 that release under three times their relaxation energy were off by a median factor of 10, and by up to 10⁵. The other 14 were off by a median factor of about 6,000, and by up to 10¹⁰ or more, nearly all too low, as were all 7 at attractive centres.", "barriers": "Missed. The cross-sections' own had a value for only 11, which missed by 0.02 eV on average, or as much as their size. Of the 16 classical barriers on the curves, 8 were under 0.1 eV, and the rest were 0.12 to 2.3 eV. So a high barrier or a small cross-section here doesn't show that the real capture is slow."}, "known_error": "A random sample, of 69 levels of 25 defects, was repeated in HSE06 in a cell about twice as large, at one k-point. In gaps over 2 eV the levels moved by 0.3% of the gap on average, the relaxation energies by 1.5% of their mean and the barriers by 5% of theirs. In narrower gaps those were 1.3%, 7% and 27%, the last mostly in a few cases. Cross-sections typically moved under twofold, but at worst by over 10⁵ (in Ge). By the later, fuller set of those repeats, about one in nine distances between the minima, and one in seven Huang–Rhys factors, moved by 10% or more. Searching 26 crossings in all coordinates changed their barriers by about 20% of their mean, and lowered 5 by over 0.1 eV. In a small cell, VASP's HSE06 repeated 172 sums of the two relaxation energies to 0.3% of their mean in the wider gaps, and to 0.5% in the narrower. In one more it ended in another electronic state, and was 55% higher. A barrier that rests on an extended curve is rough. Searching 61 defects again, with three times the random moves, found a lower state at 7 of their 183 stable charges (4%).", "definitions": "Q is the mass-weighted distance along the straight line from the higher charge's minimum (x = 0) to the lower's (x = 1). A charge's relaxation energy is its energy at the other's structure above its own minimum. Its phonon energy is from the cell's curvature along Q about that minimum, and its Huang–Rhys factor counts the phonons in its relaxation. A barrier on the curves is the least classical energy at which the two states meet, with the carrier at its band's edge. Tunnelling or a crossing off the line can make a real activation energy far lower, and a repulsive centre's field adds to it. Marcus's is (released − λ)²/4λ, for the mean relaxation energy λ, where the two are within twofold. A capture is inverted if it releases more than the final charge's relaxation energy. Light's energies are vertical ones, between the level and that band's edge. They're given where they lie in the gap and both charges keep the carrier on the defect, and don't show that it glows. A width is at half height, for a Gaussian. It takes one vibration along the line for all those in the cell, and so is narrower than they would give wherever soft and stiff ones both take part. A cross-section is for direct capture by many phonons alone, into one final structure, and is the coefficient over √(3kT/m), with the density-of-states mass. It leaves out capture through excited or hydrogen-like states, other vibrations, Auger capture and light, so a real one can be far larger. The carrier is taken to be in its band, though many oxides trap holes by themselves. A host's atom between the sites, with an empty site beside it, has sometimes just swung aside by about 1 Å, with its bonds whole. A small v is a vacancy.", "notes_with_values_in_HSE06_unless_they_name_another_method": ["Some of these results are doubtful; see the notes after them."], "band_gap_eV": {"HSE06": 7.82, "DD-r²SCAN": 10.58, "HISS": 8.97, "r²SCAN": 6.61}, "level_above_valence_band_eV": {"HSE06": 6.36, "DD-r²SCAN": 8.25, "HISS": 7.25, "r²SCAN": 5.33}, "distance_between_the_minima_u½Å": {"HSE06": 6.41, "DD-r²SCAN": 6.84, "HISS": 6.69, "r²SCAN": 6.69}, "longest_move_of_an_atom_Å": {"HSE06": 0.66, "DD-r²SCAN": 0.65, "HISS": 0.67, "r²SCAN": 0.66}, "part_of_each_relaxation_energy_from_ions_beyond_the_cell_eV": 0.33, "states": [{"charge": 1, "net_spin_μB": 0, "structure_in_HSE06": "One Cu lies between the sites, with 3 O at 1.97 to 2.29 Å and 1 S at 2.15 Å. One S lies 0.50 Å from a 2-fold site of O, with 2 Si at 2.12 to 2.13 Å and 1 Cu at 2.15 Å. Those two atoms are 2.15 Å apart.", "relaxation_energy_eV": {"HSE06": 2.47, "DD-r²SCAN": 2.78, "HISS": 2.71, "r²SCAN": 2.35}, "phonon_energy_meV": {"HSE06": 26, "DD-r²SCAN": 27, "HISS": 26, "r²SCAN": 25}, "Huang_Rhys_factor": {"HSE06": 85.0, "DD-r²SCAN": 95.0, "HISS": 92.0, "r²SCAN": 84.0}}, {"charge": 0, "net_spin_μB": 1, "structure_in_HSE06": "One Cu lies between the sites, with 2 O at 2.15 to 2.22 Å, 1 S at 2.22 Å and 1 Si at 2.26 Å. One S lies 0.78 Å from a 2-fold site of O, with 2 Si at 2.05 to 2.43 Å and 1 Cu at 2.22 Å. Those two atoms are 2.22 Å apart.", "relaxation_is_a_rough_one_from_an_extended_curve_in": "HSE06, HISS and r²SCAN", "relaxation_energy_eV": {"HSE06": 2.42, "DD-r²SCAN": 1.8, "HISS": 2.31, "r²SCAN": 2.31}, "phonon_energy_meV": {"HSE06": 26, "DD-r²SCAN": 25, "HISS": 26, "r²SCAN": 26}, "Huang_Rhys_factor": {"HSE06": 83.0, "DD-r²SCAN": 62.0, "HISS": 79.0, "r²SCAN": 80.0}}], "electron_capture": {"reaction": "S_O–Cu_i(+1) + e⁻ → S_O–Cu_i(0)", "centre": "attractive", "energy_released_eV": {"HSE06": 1.46, "DD-r²SCAN": 2.33, "HISS": 1.73, "r²SCAN": 1.28}, "barrier_rests_on_an_extended_curve_in": "HSE06, DD-r²SCAN, HISS and r²SCAN", "barrier_on_the_curves_eV": {"DD-r²SCAN": 0.0, "HISS": 0.06}, "Marcus's_barrier_eV": {"HSE06": 0.1, "DD-r²SCAN": 0.0, "HISS": 0.06, "r²SCAN": 0.12}, "emitted_light_eV": {"DD-r²SCAN": 0.54}, "absorbed_light_that_frees_the_carrier_eV": {"HSE06": 3.93, "DD-r²SCAN": 5.11, "HISS": 4.44, "r²SCAN": 3.63}, "doubts_on_the_cross_section": "A value over 8.7e-14 cm² passes what s-wave scattering allows at 300 K, so it only shows that the capture is very fast.", "direct_multiphonon_cross_section_at_300_K_cm²": {"HSE06": 1e-13, "DD-r²SCAN": 1e-11, "HISS": 1.4e-12, "r²SCAN": 3.4e-14}, "its_range_among_the_hybrids_in_decades": 2.0, "in_HSE06": {"coupling_eV_per_u½Å": 0.081, "coupling_taken_at": "S_O–Cu_i(0)", "Sommerfeld_factor_at_300_K": 25.0, "coefficient_at_300_K_cm³_per_s": 1.7e-06, "cross_section_cm²": {"150 K": 2.5e-14, "450 K": 1.8e-13}, "its_activation_energy_near_300_K_eV": 0.04}}, "hole_capture": {"reaction": "S_O–Cu_i(0) + h⁺ → S_O–Cu_i(+1)", "centre": "neutral", "energy_released_eV": {"HSE06": 6.36, "DD-r²SCAN": 8.25, "HISS": 7.25, "r²SCAN": 5.33}, "barrier_on_the_curves_eV": {"HSE06": "over 2.5", "DD-r²SCAN": "over 2.5", "HISS": "over 2.5"}, "Marcus's_barrier_eV": {"HSE06": 1.57, "DD-r²SCAN": "over 2.5", "HISS": 2.24, "r²SCAN": 0.96}, "emitted_light_eV": {"HSE06": 3.89, "DD-r²SCAN": 5.47, "HISS": 4.54, "r²SCAN": 2.98}, "its_width_at_0_K_eV": {"HSE06": 0.63, "DD-r²SCAN": 0.64, "HISS": 0.64, "r²SCAN": 0.61}, "absorbed_light_that_frees_the_carrier_eV": {"DD-r²SCAN": 10.04}, "direct_multiphonon_cross_section_at_300_K_cm²": {"HSE06": "under 1e-24", "DD-r²SCAN": "under 1e-24", "HISS": "under 1e-24", "r²SCAN": "under 1e-24"}, "in_HSE06": {"coupling_eV_per_u½Å": 0.0075, "coupling_taken_at": "S_O–Cu_i(0)", "Sommerfeld_factor_at_300_K": 1.0}}, "agreement_between_methods": {"the_level_lies": {"in the gap's upper half": "HSE06, DD-r²SCAN, HISS and r²SCAN"}, "the_lower_barrier_on_the_curves_is": {"the electron's": "HSE06, DD-r²SCAN, HISS and r²SCAN"}, "the_electron's_capture_is": {"not inverted": "HSE06, HISS and r²SCAN", "inverted": "DD-r²SCAN"}, "the_hole's_capture_is": {"inverted": "HSE06, DD-r²SCAN, HISS and r²SCAN"}, "range_of_λ_among_the_hybrids_as_percent_of_its_mean": 9}, "atoms_in_HSE06": {"orbital_that_takes_the_carrier": "By Löwdin's projections at x = 0.5 and one k-point, which can make like atoms differ, it has 33% on Cu1 (mostly s), 20% on Si2 (mostly p), 18% on S1 (mostly p) and 8% on O2 (mostly p), and 3% on the half of the atoms that is furthest from the defect.", "bonds_and_near_distances_that_change_most_Å_from_+1_to_0": ["O2–Cu1 2.292 → 2.859", "Si2–Cu1 2.731 → 2.264", "Si2–S1 2.126 → 2.425", "O1–Cu1 1.972 → 2.149", "Cu1–S1 2.150 → 2.221", "Si1–S1 2.117 → 2.047"], "columns": "atom | place at x = 0, in Å from the defect's middle | move to x = 1, in Å | moments at x = 0 and 1, in μB | Bader charges likewise", "nearest_atoms": ["Cu1 | -0.35 0.65 0.78 | 0.20 -0.10 -0.15 | 0.00 0.29 | 0.65 0.34", "S1 | 0.35 -0.65 -0.78 | -0.07 -0.09 -0.35 | 0.00 0.22 | -1.34 -1.20", "O1 | -1.88 1.72 1.43 | -0.01 -0.10 -0.12 | 0.00 0.01 | -1.64 -1.66", "Si1 | -1.66 -1.20 -1.16 | -0.05 -0.01 -0.09 | 0.00 0.03 | 3.25 3.23", "Si2 | 1.36 -1.47 0.90 | -0.17 0.26 0.16 | 0.00 0.20 | 3.25 2.69", "O2 | 1.31 -0.30 2.04 | 0.36 -0.28 0.48 | 0.00 0.10 | -1.67 -1.68"]}, "curves_in_HSE06": {"columns": "x | Q in u½Å | the cell's energy in eV above its own minimum, of S_O–Cu_i(+1) | of S_O–Cu_i(0). Brackets mark a point that the curve leaves out, as one charge's electrons are changing their state there or before it, and a dash one that wasn't obtained.", "points": ["-0.77 | -4.94 | 2.621 | (3.817)", "-0.58 | -3.75 | 1.421 | (2.649)", "-0.40 | -2.57 | 0.625 | (1.862)", "-0.22 | -1.41 | 0.176 | (1.398)", "0.00 | 0.00 | 0.000 | (1.146)", "0.17 | 1.07 | 0.084 | (1.071)", "0.33 | 2.14 | 0.307 | (0.924)", "0.50 | 3.20 | 0.634 | 0.632", "0.67 | 4.27 | 1.046 | 0.319", "0.83 | 5.34 | 1.540 | 0.088", "1.00 | 6.41 | 2.138 | 0.000", "1.22 | 7.79 | 3.115 | 0.171", "1.40 | 8.97 | 4.165 | 0.619", "1.59 | 10.18 | 5.501 | 1.411", "1.79 | 11.45 | 7.168 | 2.603"]}, "host_crystal": {"primitive_cell_Å": ["4.9192 0.0000 0.0000", "-2.4596 4.2602 0.0000", "0.0000 0.0000 5.4160"], "supercell_matrix": [[-2, 1, 0], [-2, -3, 0], [2, 1, 2]], "nearest_image_Å": 13, "means_over_directions_in_r²SCAN": {"optical_permittivity": 2.4, "static_permittivity": 4.5, "mean_longitudinal_optical_phonon_meV": 124}, "masses_of_one_band_and_valley_in_HSE06": {"electron": {"density_of_states": 0.49, "harmonic_mean": 0.49}, "hole": {"density_of_states": 4.2, "harmonic_mean": 3.0}}}, "notes_on_the_results": {"notes_with_values_in_HSE06_unless_they_name_another_method": ["S_O–Cu_i(0) is never the lowest charge (a negative U), by at least 0.56 eV: +1 and -1 are equal at 5.81 eV from the valence band's edge.", "In HSE06 the curves leave out one or more points at or between the minima, from where the energy or slope breaks from their trend, so barriers beyond that are less sure.", "In HSE06, DD-r²SCAN, HISS and r²SCAN an atom moves by over 0.6 Å, so one straight vibration describes the change only roughly.", "In DD-r²SCAN the relaxation energy of S_O–Cu_i(0) is from a calculated point that the curves leave out, where the carrier has partly spread. The extended curve passes above it, at 2.38 eV, since the spreading lowers that point and the extension can overshoot, so the electron's barrier is rough.", "In DD-r²SCAN the carrier changes its orbital on the defect between the minima. The curves keep to one orbital, so barriers beyond that change are less sure.", "A level that involves a strongly relaxed state can depend on the cell. "]}, "run_times": ["HSE06 relaxation and search for lower electronic states in our DFT code, 3 runs (145 atoms): 18 to 21 s each on one H100.", "HSE06 in our DFT code: both charges' relaxations, the points of both curves, and the searches for lower electronic states (145 atoms): 191 s on one H100.", "HSE06 relaxation of the perfect supercell, and band edges in the primitive cell, in our DFT code (144 atoms): 15 s on one H200.", "HSE06 electron–phonon couplings with the band edges in our DFT code (145 atoms): 120 s on one H100.", "DD-r²SCAN in our DFT code: both charges' relaxations, the points of both curves, and the searches for lower electronic states (145 atoms): 227 s on one H100.", "DD-r²SCAN relaxation of the perfect supercell, and band edges in the primitive cell, in our DFT code (144 atoms): 14 s on one H200.", "HISS in our DFT code: both charges' relaxations, the points of both curves, and the searches for lower electronic states (145 atoms): 207 s on one H100.", "HISS relaxation of the perfect supercell, and band edges in the primitive cell, in our DFT code (144 atoms): 24 s on one H200.", "r²SCAN in our DFT code: both charges' relaxations, the points of both curves, and the searches for lower electronic states (145 atoms): 703 s on 32 vCPUs (AMD EPYC 9755).", "r²SCAN relaxation of the perfect supercell, and band edges in the primitive cell, in our DFT code (144 atoms): 10 s on 32 vCPUs (AMD EPYC)."]}